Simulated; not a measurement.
{"formula": "Al4SiO8", "space_group": "C2/m", "property": "point defect", "of": {"defect": "interstitial Si"}, "method": {"name": "HSE06 supercell at one k-point, with the atoms held where r²SCAN left them after a search in PBEsol, and corrected for its size", "program": "VASP 6.6.1, with our DFT code for the band gap and the permittivities, and pydefect 0.10.1 for the correction"}, "notes": ["Charges from +4 to −2 were calculated, in a supercell of 104 atoms whose images lie 10.7 Å apart. There, at one mean-value k-point, away from Γ, VASP relaxed 26 defect structures with PBEsol, and then, with r²SCAN, the best at each charge that the defect held. A relaxation stops, often at its first step in the second functional, once it is predicted to gain under 4 meV more in the first or 8 meV in the second, and that gain is counted. One that runs out of steps may have up to 50 meV left. The size correction (after Kumagai and Oba) uses a static permittivity of 7.1 to 10.0 by axis.", "Each charge's spin was chosen at a k-point that splits degenerate levels, and in PBEsol unless another came close there, so a higher one may be the true one. Only its likeliest places were calculated, so a lower one may have been missed. Only the nearest neighbours are listed, so longer bonds may be left out.", "The remaining notes are on the crystal's structure and ground state.", "The gap in r²SCAN is typically 20 to 30% too narrow, by our tests."], "caution": "Some of these results are doubtful; see the notes after them.", "structure": {"cell": {"a": 11.779, "b": 2.854, "c": 9.036, "beta": 125.56}, "sites": [["Al", "4i", 0.2415, 0, 0.6399], ["Al", "4i", 0.4611, 0, 0.2804], ["Si", "2a", 0, 0, 0], ["O", "4i", 0.1116, 0, 0.6974], ["O", "4i", 0.1577, 0, 0.2116], ["O", "4i", 0.3558, 0, 0.5391], ["O", "4i", 0.4427, 0, 0.0728]], "relaxed_in": "r²SCAN", "starting_structure": "a calculated one from the Open Quantum Materials Database"}, "values": {"host_band_gap_eV": 6.63, "stable_charges": [4, 2, 0, -1, -2], "transition_levels": [{"charges": "+4/+2", "above_valence_band_eV": 2.89, "below_conduction_band_eV": 3.74}, {"charges": "+2/0", "above_valence_band_eV": 4.19, "below_conduction_band_eV": 2.44}, {"charges": "0/-1", "above_valence_band_eV": 5.87, "below_conduction_band_eV": 0.76}, {"charges": "-1/-2", "above_valence_band_eV": 6.45, "below_conduction_band_eV": 0.18}]}, "ground_state": {"method": "r²SCAN", "program": "our DFT code", "energy_above_hull_meV_per_atom": 61, "magnetic_order": "none"}, "notes_on_the_results": {"notes": ["VASP then ran HSE06 on eight of the defect's structures and on the perfect cell, with the atoms held. Those are the states that were stable in r²SCAN or might become so, and the hybrid hasn't tested any other charge. The valence-band top is the perfect cell's highest level, moved by r²SCAN's step from its k-point to the true top, and the gap of 6.6 eV is HSE06's by our DFT code.", "As the Fermi level rises through the gap, the defect's charge goes from +4 to +2, then 0, then −1, then −2. (+4/+2) lies 2.89 eV above the valence-band top and 3.74 eV below the conduction-band bottom. It takes more than one electron at once (negative U), and there the charge +3 lies 1.14 eV higher. (+2/0) lies 4.19 eV above the valence-band top and 2.44 eV below the conduction-band bottom. It takes more than one electron at once (negative U), and there the charge +1 lies 0.63 eV higher. (0/−1) lies 5.87 eV above the valence-band top and 0.76 eV below the conduction-band bottom. (−1/−2) lies 6.45 eV above the valence-band top and 0.18 eV below the conduction-band bottom.", "Counting from the valence-band top, the study from r²SCAN's energies, in the same gap, has (+4/+2) at 2.95 eV; (+2/0) at 4.24 eV; (0/−1) at 5.85 eV; (−1/−2) at 6.48 eV.", "At a charge of +2, it has 3 O at 1.79 to 1.83 Å. At a charge of 0, it has 2 O at 1.75 to 1.93 Å. At a charge of +4, it has 5 O at 1.71 to 1.89 Å, and 2 Al atoms have moved 1.6 to 1.7 Å away from it. At a charge of −1, with one unpaired electron and 65% of the atoms' spin on two O, one Si and two Al, it has 3 O at 1.88 to 2.18 Å and 1 Si at 2.19 Å. At a charge of −2, it has 2 O at 2.24 to 2.28 Å and 3 Al at 2.30 to 2.71 Å.", "That near the conduction-band bottom, and at so high a charge, (−1/−2) may not lie in the gap at all, given the error of the correction for the cell's size.", "HSE06 often makes so wide a gap too narrow, by a few tenths of an eV or, in the widest, by over 2 eV, so levels may lie further from one edge or both than is given, and one just inside the true gap may be missed."], "on_the_method": {"known_error": "This sort of defect wasn't checked systematically, but donors' levels deeper than 0.1 eV were 0.3 eV from measured ones on average, and anion vacancies' 0.5 eV."}}, "run_times": {"this_property": ["Our DFT code, r²SCAN single point (13 atoms, 80 k-points): 5 s on 4 vCPUs (Intel Xeon 6975P-C).", "Our DFT code, HSE06 single point with band energies (13 atoms, 48 k-points, bands at 1 k-point): 3.9 min on 16 vCPUs (AMD EPYC).", "Our DFT code, r²SCAN single point with band energies (13 atoms, 144 k-points, bands at 4 k-points): 7 s on 4 vCPUs (AMD EPYC).", "Our DFT code, r²SCAN DFPT Γ-point phonons, permittivity and Born charges with their ground state (13 atoms, 80 k-points, further k-points of its own for the field's response): 16 s on 16 vCPUs (AMD EPYC).", "pydefect, finite-size charge corrections, 40 runs: 2 to 4 s each on 4 vCPUs, summing to 96 s.", "Its runs, timed or not, include those on the perfect crystal, and the semilocal search for the defect's structures."]}}